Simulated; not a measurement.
{"formula": "VO(AsO4)", "space_group": "Pnma", "property": "effective masses", "method": {"name": "r²SCAN without spin–orbit coupling or phonons, as the bare bands' conductivity masses, averaged over each edge's carriers at 300 K", "program": "The DFT code and BoltzTraP2 26.3.1"}, "notes": ["A carrier's mass is the harmonic mean over directions.", "The distance to the next band is the least at one k-point, among the states within 0.1 eV of the edge.", "Coordinates of k are in the reciprocal axes of the conventional cell.", "The remaining notes are on the crystal's structure and ground state.", "In our tests on thirteen oxides of pentavalent V, the gap in r²SCAN was from 13% narrower than the measured one to 30% wider, and more often wider."], "caution": "Some of these results are doubtful; see the notes after them.", "values": {"electron_mass_mₑ": 6.0, "electron_masses_by_direction_mₑ": {"along c": 5.1, "along b": 6.0, "along a": 7.3}, "electron_density_of_states_mass_mₑ": 6.5, "effective_density_of_conduction_states_at_300_K_per_cm3": 4.2e+20, "conduction_bottom_at": "Γ", "distance_to_the_next_conduction_band_eV": 0.0, "hole_mass_mₑ": 3.8, "hole_masses_by_direction_mₑ": {"along b": 1.8, "along a": 7.2, "along c": 11}, "hole_density_of_states_mass_mₑ": 7.4, "effective_density_of_valence_states_at_300_K_per_cm3": 5e+20, "valence_top_at": "near k = (0, 0, 0.42)", "distance_to_the_next_valence_band_eV": 0.0}, "structure": {"cell": {"a": 7.816, "b": 6.336, "c": 7.323}, "sites": [["V", "4c", 0.1714, 0.25, 0.2366], ["As", "4c", 0.3806, 0.25, 0.6187], ["O", "4c", 0.0632, 0.25, 0.0027], ["O", "4c", 0.2018, 0.25, 0.4874], ["O", "4c", 0.3625, 0.25, 0.1695], ["O", "8d", 0.1204, 0.54, 0.2575]], "relaxed_in": "r²SCAN", "starting_structure": "a calculated one from the Materials Cloud three-dimensional crystals database, as copied in the data set Massive Atomic Diversity"}, "ground_state": {"method": "r²SCAN", "program": "dft", "energy_above_hull_meV_per_atom": 0, "magnetic_order": "none"}, "notes_on_the_results": {"on_the_method": {"known_error": "We have no test on bands as narrow as its electrons' and holes', whose masses depend strongly on the functional, and whose real carriers often hop as small polarons."}}, "run_times": {"this_property": ["r²SCAN single point with band energies, 5 runs (28 atoms, 36 k-points): from 12 s (bands at 39 k-points) to 41 s (bands at 320 k-points) on 16 vCPUs (AMD EPYC), summing to 2.3 min.", "r²SCAN single point with band energies (28 atoms, 36 k-points, bands at 2 k-points): 19 s on 4 vCPUs (Intel Xeon).", "BoltzTraP2, band interpolation and Boltzmann transport (28 atoms, 9 bands, 471 irreducible k-points): 6 s on 4 vCPUs (AMD EPYC).", "Together these used 38 vCPU-minutes."]}}